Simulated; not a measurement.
{"formula": "LaOsSi3", "space_group": "I4mm", "property": "Mössbauer parameters", "of": {"nucleus": "189Os"}, "method": {"name": "r²SCAN", "program": "dft", "known_error": "These runs use's own PAW data, which differ from the ground state's."}, "notes": ["The parameters are for atoms at rest. Velocities are for the γ ray of 36.2 keV. The coupling is eQVzz, for the ground level's tabulated quadrupole moment Q of +860 mb (Stone, IAEA, INDC(NDS)-0833, 2021).", "The isomer shift is against a source of ¹⁸⁹Ir, from the density at the nucleus by a straight line that is fitted to the measured shifts of 5 sites. So few sites, none of them in an alloy, make the known error itself unsure, and three of them are complex ions, which we calculated in salts of our own choice. We haven't compared this nucleus's calculated couplings with measured ones.", "Spin–orbit coupling is left out, which can move the gradients at and beside Os. In our tests it moved some heavy elements' by next to nothing, and Bi's in Bi₂Se₃ by over half."], "values": {"sites": {"Os": {"isomer_shift_mm_per_s": -0.49, "quadrupole_coupling_mm_per_s": -4.46, "Vzz_1e21_V_per_m2": -6.26, "asymmetry": 0, "Vzz_axis": "along c (towards a neighbouring Si)"}}}, "structure": {"cell": {"a": 4.284, "c": 9.995}, "sites": [["La", "2a", 0, 0, 0], ["Os", "2a", 0, 0, 0.3427], ["Si", "2a", 0, 0, 0.5785], ["Si", "4b", 0, 0.5, 0.2379]], "relaxed_in": "r²SCAN", "starting_structure": "a calculated one from the Materials Project"}, "ground_state": {"method": "r²SCAN", "program": "dft", "energy_above_hull_meV_per_atom": 3, "magnetic_order": "none"}, "notes_on_the_results": {"notes": ["By Löwdin's projections in the DFT code, Os's d orbitals hold 7.29 electrons, and dxy + dx²−y² − (dxz + dyz)/2 − dz² is −0.04, with z along the axis of Vzz. These counts move charge from anions to cations, so they compare only between sites with like neighbours, and to about 0.03 electron. A positive imbalance makes Vzz more positive, but uneven p orbitals, which aren't counted, often outweigh it."]}, "run_times": {"this_property": ["r²SCAN single point with electric field gradients (5 atoms, 4,500 k-points): 73 s on 4 vCPUs (Intel Xeon).", "r²SCAN single point with electric field gradients on a coarser k-mesh as a check (5 atoms, 2,025 k-points): 32 s on 4 vCPUs (Intel Xeon).", "r²SCAN single point (5 atoms, 972 k-points): 12 s on 4 vCPUs (AMD EPYC).", "Together these used 7.8 vCPU-minutes."]}}